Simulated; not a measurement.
{"formula": "RbLiOsBr6", "space_group": "P312", "property": "Bader charges", "method": {"name": "r²SCAN+rVV10, with Bader's analysis of the density", "program": "our DFT code", "known_error": "In our tests on over 100 crystals, our DFT code's and VASP's mean charges of an element differed by 0.01 e in the median, and by about 0.3 e at most, in perchlorates, where our DFT code's match a calculation with all the electrons."}, "notes": ["A Bader charge is not an oxidation state: in a salt it's usually smaller, and in an alloy it also counts how the atoms share the space.", "Our own script averages the atoms' charges, and gives any maximum of the density on a bond between two like atoms of a non-metal or metalloid to those atoms.", "The values leave out spin–orbit coupling.", "The remaining notes are on the crystal's structure and ground state.", "Without a U, the gap in r²SCAN+rVV10 of a compound with moments on an open d shell can be several times too narrow.", "With spin–orbit coupling a gap in r²SCAN+rVV10 is usually too narrow, so it needn't be nearer the real one than the gap without.", "The magnetic orders were compared without spin–orbit coupling, which is strong on Os, and can change which is lowest.", "r²SCAN+rVV10 can choose the wrong magnetic order, or give one to a crystal that really has none."], "caution": "The crystal's structure or ground state is in some doubt; see the notes after the results.", "values": {"mean_charges_e": {"Rb": 0.87, "Li": 0.9, "Os": 1.17, "Br": -0.49}, "mean_basin_volumes_Å3": {"Rb": 29.4, "Li": 3.7, "Os": 15.5, "Br": 37.1}}, "structure": {"cell": {"a": 6.682, "c": 7.565}, "sites": [["Rb", "1a", 0, 0, 0], ["Li", "1d", "1/3", "2/3", 0.5], ["Os", "1f", "2/3", "1/3", 0.5], ["Br", "6l", 0.3751, 0.0198, 0.6918]], "relaxed_in": "r²SCAN+rVV10", "starting_structure": "a calculated one from the Alexandria database"}, "ground_state": {"method": "r²SCAN+rVV10", "program": "our DFT code", "energy_above_hull_meV_per_atom": 73, "magnetic_order": "antiferromagnetic", "kind_of_order_is_decided_in_this_method": false}, "notes_on_the_results": {"notes": ["The basins leave out 7% of the cell, where the density is under 0.001 electrons per bohr³.", "The remaining notes are on the crystal's structure and ground state.", "The magnetic order is undecided, since the lowest states are too close to rank with confidence.", "The gap depends on the order: in r²SCAN+rVV10 and on the same k-points, another state, with a net moment of 2.0 μB per formula unit, has a gap that is 0.06 eV narrower.", "By the formula's charges, its Os has four 5d electrons, and in an octahedron spin–orbit coupling usually leaves such an ion with no moment (J = 0). So the real crystal may well have no moments on Os, and no order of them. In our tests K₂OsBr₆ and Ba₂YIrO₆ kept their moments even with the coupling, though both are really non-magnetic (Warzanowski et al., doi:10.1103/PhysRevB.108.125120, 2023; and Hammerath et al., arXiv:1707.06027, 2017)."]}, "run_times": {"this_property": ["Our DFT code, r²SCAN+rVV10 single point with Bader charges (18 atoms, 75 k-points, spin-polarised): 70 s on 16 vCPUs (Intel Xeon)."]}}